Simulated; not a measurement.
{"formula": "LaCu2SnN", "space_group": "Cmcm", "property": "Bader charges", "method": {"name": "r²SCAN, with Bader's analysis of the density", "program": "our DFT code", "known_error": "In our tests on over 100 crystals, our DFT code's and VASP's mean charges of an element differed by 0.01 e in the median, and by about 0.3 e at most, in perchlorates, where our DFT code's match a calculation with all the electrons."}, "notes": ["A Bader charge is not an oxidation state: in a salt it's usually smaller, and in an alloy it also counts how the atoms share the space.", "Our own script averages the atoms' charges, and gives any maximum of the density on a bond between two like atoms of a non-metal or metalloid to those atoms.", "Electrons between the atoms, as in an electride, count as an atom's unless the density has a maximum there.", "The values leave out spin–orbit coupling."], "structure": {"cell": {"a": 3.691, "b": 13.65, "c": 6.978}, "sites": [["La", "4c", 0, 0.4638, 0.25], ["Cu", "8f", 0, 0.1387, 0.0676], ["Sn", "4c", 0, 0.7428, 0.25], ["N", "4a", 0, 0, 0]], "relaxed_in": "r²SCAN", "starting_structure": "a calculated one from the Alexandria database"}, "values": {"mean_charges_e": {"La": 1.74, "Cu": -0.02, "Sn": -0.11, "N": -1.59}, "mean_basin_volumes_Å3": {"La": 20.0, "Cu": 15.1, "Sn": 24.9, "N": 12.8}}, "ground_state": {"method": "r²SCAN", "program": "our DFT code", "energy_above_hull_meV_per_atom": 70, "magnetic_order": "none"}, "run_times": {"this_property": ["Our DFT code, r²SCAN single point with Bader charges (10 atoms, 540 k-points): 47 s on 4 vCPUs (AMD EPYC)."]}}